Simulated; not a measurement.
{"formula": "C7H7MgNO6", "space_group": "C2/c", "property": "spin–orbit splittings at the band edges", "method": {"name": "r²SCAN with spin–orbit coupling", "program": "dft", "known_error": "In our tests on 11 semiconductors with no atom heavier than tellurium, r²SCAN's split-off energies were typically 5% under the measured ones (in Carrier and Wei, arXiv:cond-mat/0403409), while its gaps are usually too narrow, and its spin splittings have had only one test against measurement (Sakano et al., arXiv:1205.3005)."}, "notes": ["The bands, and so the gap, were made self-consistent with spin–orbit coupling, with no atom moved.", "The crystal has an inversion, which with time reversal keeps every level twofold, so no band's spins are split.", "Coordinates of k are in the reciprocal axes of the conventional cell.", "The remaining notes are on the crystal's structure and ground state.", "The gap in r²SCAN+rVV10 is typically 20 to 30% too narrow, by our tests."], "structure": {"cell": {"a": 9.878, "b": 12.023, "c": 7.066, "beta": 107.09}, "sites": [["N", "4e", 0, 0.1515, 0.25], ["H", "4e", 0, 0.8289, 0.25], ["H", "8f", 0.0757, 0.3992, 0.6255], ["H", "8f", 0.1184, 0.2743, 0.61], ["H", "8f", 0.1974, 0.1419, 0.2089], ["Mg", "4e", 0, 0.3415, 0.25], ["C", "4e", 0, 0.9191, 0.25], ["C", "8f", 0.1111, 0.0937, 0.2314], ["C", "8f", 0.1183, 0.0219, 0.7381], ["C", "8f", 0.2487, 0.4211, 0.2673], ["O", "8f", 0.047, 0.3308, 0.5479], ["O", "8f", 0.139, 0.4788, 0.2522], ["O", "8f", 0.2459, 0.317, 0.2851]], "relaxed_in": "r²SCAN+rVV10", "starting_structure": "a measured one from the Crystallography Open Database"}, "values": {"r²SCAN_gap_without_the_coupling_eV": 3.8, "r²SCAN_gap_with_the_coupling_eV": 3.8, "valence_top_at": "near k = (0.08, 0, −0.17)", "conduction_bottom_at": "near k = (0.58, 0, −0.46)", "valence_spin_splitting_meV": 0, "valence_spin_splitting_coefficient_α_eV_Å": 0, "conduction_spin_splitting_meV": 0, "conduction_spin_splitting_coefficient_α_eV_Å": 0}, "ground_state": {"method": "r²SCAN+rVV10", "program": "dft", "energy_above_hull_meV_per_atom": 145, "magnetic_order": "none"}, "notes_on_the_results": {"notes": ["Without the coupling, neither edge is a threefold level that lies clear of the other bands, so no split-off energy is given."]}, "run_times": {"this_property": ["r²SCAN single point (44 atoms, 24 k-points): 16 s on 4 vCPUs (AMD EPYC).", "r²SCAN single point (44 atoms, 96 k-points): 13 s on 16 vCPUs (AMD EPYC).", "r²SCAN single point with band energies, 3 runs (44 atoms, 24 k-points): from 12 s (bands at 27 k-points) to 15 s (bands at 68 k-points) on 16 vCPUs (AMD EPYC), summing to 41 s.", "r²SCAN+SOC single point with band energies (44 atoms, 24 k-points, with a search for the band edges over many further k-points): 18 s on 16 vCPUs (AMD EPYC).", "Together these used 20 vCPU-minutes."]}}